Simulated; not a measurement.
{"formula": "K2NaGaF6", "space_group": "Fm-3m", "property": "spin–orbit splittings at the band edges", "method": {"name": "r²SCAN with spin–orbit coupling", "program": "dft", "known_error": "In our tests on 11 semiconductors with no atom heavier than tellurium, r²SCAN's split-off energies were typically 5% under the measured ones (in Carrier and Wei, arXiv:cond-mat/0403409), while its gaps are usually too narrow, and its spin splittings have had only one test against measurement (Sakano et al., arXiv:1205.3005)."}, "notes": ["The bands, and so the gap, were made self-consistent with spin–orbit coupling, with no atom moved.", "The crystal has an inversion, which with time reversal keeps every level twofold, so no band's spins are split.", "The remaining notes are on the crystal's structure and ground state.", "The gap of a halide in r²SCAN is typically 25 to 35% too narrow, by our tests."], "values": {"r²SCAN_gap_without_the_coupling_eV": 7.32, "r²SCAN_gap_with_the_coupling_eV": 7.31, "valence_top_at": "Γ", "conduction_bottom_at": "Γ", "valence_split_off_energy_eV": 0.032, "valence_spin_splitting_meV": 0, "valence_spin_splitting_coefficient_α_eV_Å": 0, "conduction_spin_splitting_meV": 0, "conduction_spin_splitting_coefficient_α_eV_Å": 0}, "structure": {"cell": {"a": 8.213}, "sites": [["K", "8c", 0.25, 0.25, 0.25], ["Na", "4a", 0, 0, 0], ["Ga", "4b", 0.5, 0.5, 0.5], ["F", "24e", 0.2696, 0, 0]], "relaxed_in": "r²SCAN", "starting_structure": "a calculated one from the Materials Project"}, "ground_state": {"method": "r²SCAN", "program": "dft", "energy_above_hull_meV_per_atom": 0, "magnetic_order": "none"}, "notes_on_the_results": {"notes": ["Without the coupling, the valence edge at Γ is a threefold level. With it, the edge there is fourfold, counting spins, and a twofold level lies 32 meV lower, which is the split-off energy.", "Without the coupling, the conduction edge isn't a threefold level that lies clear of the other bands, so it gets no split-off energy."]}, "run_times": {"this_property": ["r²SCAN+SOC single point with band energies (10 atoms, 4×4×4 k-mesh, with a search for the band edges over many further k-points): 6 s on 16 vCPUs (AMD EPYC)."]}}